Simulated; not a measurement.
{"formula": "KNbO3", "space_group": "P4mm", "property": "Raman spectrum", "method": {"name": "harmonic modes at Γ, from force constants, Born charges and Raman tensors by perturbation theory in r²SCAN, with Placzek's formula for a powder's areas at 532 nm and 300 K, off resonance", "program": "The DFT code, with our own scripts for the modes, their symmetries and their areas", "known_error": "In our tests on 40 insulators, half of 110 measured Raman lines were met within 1.4%, and nine in ten within 7%; none of those crystals had an imaginary mode at Γ."}, "notes": ["Strongest means of largest area. Widths aren't calculated, and a narrow line may stand taller.", "A mode whose frequency is imaginary or zero has no Raman strength.", "Only a few kinds of bond are examined in naming a mode's motion, so it may also stretch others.", "A negative frequency is an imaginary one.", "Stability away from Γ wasn't calculated.", "The remaining notes are on the crystal's structure and ground state.", "The gap in r²SCAN is typically 20 to 30% too narrow, by our tests."], "caution": "Some of these results are doubtful; see the notes after them.", "values": {"lines_allowed_by_symmetry": 8, "strongest_line_cm-1": null, "strongest_line_percent_of_area": null, "strongest_line_efficiency_1e-9_per_cm_per_sr": null, "total_efficiency_1e-9_per_cm_per_sr": null, "lines": [{"frequency_cm-1": -124, "symmetry": "E", "area_percent_of_strongest": null, "kinetic_energy_and_motion": "O 63%, Nb 36%; stretches Nb–O"}, {"frequency_cm-1": 185, "symmetry": "A1", "area_percent_of_strongest": null, "kinetic_energy_and_motion": "K 78%"}, {"frequency_cm-1": 189, "symmetry": "E", "area_percent_of_strongest": null, "kinetic_energy_and_motion": "K 78%"}, {"frequency_cm-1": 275, "symmetry": "B1", "area_percent_of_strongest": null, "kinetic_energy_and_motion": "O 100%"}, {"frequency_cm-1": 277, "symmetry": "E", "area_percent_of_strongest": null, "kinetic_energy_and_motion": "O 99%"}, {"frequency_cm-1": 321, "symmetry": "A1", "area_percent_of_strongest": null, "kinetic_energy_and_motion": "O 70%, Nb 30%"}, {"frequency_cm-1": 494, "symmetry": "E", "area_percent_of_strongest": null, "kinetic_energy_and_motion": "O 100%; stretches Nb–O"}, {"frequency_cm-1": 618, "symmetry": "A1", "area_percent_of_strongest": null, "kinetic_energy_and_motion": "O 96%; stretches Nb–O"}], "optical_modes_by_where_symmetry_allows_them": {"Raman": "B1", "Raman and infrared": "3A1 + 4E"}, "mean_electronic_permittivity": 5.07}, "measured": ["The measured highest Raman-active phonon that isn't an LO mode is about 602 cm⁻¹, at room temperature, by Raman scattering, on a polycrystal, for the crystal whose published structure has space group Amm2 (Zhang et al., Nanomaterials, 2021).", "A measured frequency includes anharmonicity, which a harmonic one leaves out, and a mode that the measurement doesn't see can lie higher.", "Measured on KNbO3 (Amm2): electronic permittivity 4.69.", "Measured on KNbO3 (Amm2): electronic permittivity 4.5 (single crystal, at 1060 nm, square of refractive index at 1.06 um)."], "structure": {"cell": {"a": 3.975, "c": 4.107}, "sites": [["K", "1a", 0, 0, 0], ["Nb", "1b", 0.5, 0.5, 0.4829], ["O", "1b", 0.5, 0.5, 0.0337], ["O", "2c", 0.5, 0, 0.5269]], "relaxed_in": "r²SCAN", "starting_structure": "a calculated one from the Materials Project"}, "ground_state": {"method": "r²SCAN", "program": "dft", "energy_above_hull_meV_per_atom": 0, "magnetic_order": "none"}, "notes_on_the_results": {"notes": ["By the unsettled areas, the line of largest area above 50 cm⁻¹, at 618 cm⁻¹ and of symmetry A1, has an efficiency of 777 × 10⁻⁹ per cm and steradian, and 43% of the area of all the transverse lines above 50 cm⁻¹. Together, they have 1787 × 10⁻⁹ per cm and steradian.", "The line at 321 cm⁻¹ is 71% as strong as the strongest, so the calculation's error could make them change places.", "No strongest line or area counts as a value, since the structure is unstable as calculated.", "In the vibration at 618 cm⁻¹, with the largest move of an atom taken as 0.1 Å, the first-order changes of length include 0.00 to +0.11 Å for Nb–O (1.85 to 2.00 Å long, and changing most at 1.85) and −0.02 to +0.02 Å for K–O (2.78 to 2.94 Å long, and changing most at 2.94).", "For the three strongest lines by the unsettled areas, the sites with at least 15% of the kinetic energy are: O1 (87%) in the A1 line at 618 cm⁻¹; O2 (68%) and Nb (30%) in the A1 line at 321 cm⁻¹; O1 (63%) and O2 (36%) in the E line at 277 cm⁻¹. An element's sites are numbered in the structure's order.", "With a least direct gap of only 2.90 eV in r²SCAN, the Raman strengths are rough, and in our test a gap of 1.2 eV gave ZnO the wrong strongest line. They grow fast as a gap narrows, so any error in the gap shows in them, and a laser of 2.33 eV that is near the real gap, or above it, gives other strengths, by resonance.", "An imaginary frequency means that in r²SCAN the crystal would distort along that vibration. Moving the atoms along the vibration at 124i cm⁻¹ would lower the space group to Cm or Pm, or further, depending on how its components are combined.", "Polar modes are given at their transverse frequencies, with only the Raman area that is scattered within about 15 cm⁻¹ of those. Their longitudinal and oblique waves scatter at other frequencies, up to 839 cm⁻¹, and are left out of the lines, the total and the shares."]}, "run_times": {"this_property": ["r²SCAN DFPT Γ-point phonons, permittivity and Born charges with their ground state (5 atoms, 250 k-points, further k-points of its own for the field's response): 38 s on 4 vCPUs (Intel Xeon).", "r²SCAN DFPT Raman tensors and χ⁽²⁾ with their ground state (5 atoms, 6×6×6 k-mesh, 9×9×9 k-mesh for the density and further k-points of its own for the field's response): 49 s on 16 vCPUs (Intel Xeon).", "Together these used 16 vCPU-minutes."]}}